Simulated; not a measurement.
{"formula": "Sr4MnN4", "space_group": "P-1", "property": "altermagnetism and spin splitting", "method": {"name": "r²SCAN", "program": "dft", "known_error": "Its classing of a given order agreed with a second analysis for all 137 antiferromagnets in our tests, so it is as sure as the calculated order and structure."}, "notes": ["In the calculated order, spins are opposed in all of the Mn–Mn pairs at 5.00 Å and in none at 5.28 Å. The real crystal's pattern can be another.", "The remaining notes are on the crystal's structure and ground state.", "r²SCAN can choose the wrong magnetic order, or give one to a crystal that really has none."], "caution": "The crystal's structure or ground state is in some doubt; see the notes after the results.", "values": {"is_altermagnet": false, "largest_spin_moment_within_a_sphere_μB": 1.45}, "structure": {"cell": {"a": 6.16, "b": 6.501, "c": 9.274, "alpha": 108.36, "beta": 100, "gamma": 93.36}, "sites": [["Sr", "2i", 0.2333, 0.4786, 0.3633], ["Sr", "2i", 0.268, 0.3365, 0.8735], ["Sr", "2i", 0.2617, 0.9675, 0.0871], ["Sr", "2i", 0.2406, 0.0662, 0.4834], ["Mn", "2i", 0.2879, 0.7222, 0.7305], ["N", "2i", 0.0702, 0.8902, 0.7778], ["N", "2i", 0.1853, 0.4414, 0.6299], ["N", "2i", 0.4663, 0.7172, 0.9018], ["N", "2i", 0.4567, 0.8251, 0.6216]], "relaxed_in": "r²SCAN", "starting_structure": "a calculated one from the Materials Project"}, "ground_state": {"method": "r²SCAN", "program": "dft", "energy_above_hull_meV_per_atom": 78, "magnetic_order": "antiferromagnetic"}, "notes_on_the_results": {"notes": ["It isn't an altermagnet, since a translation takes one spin's atoms to the other's, which makes the two spins' bands the same at every k-point. None of the orders that were searched is one.", "The remaining notes are on the crystal's structure and ground state.", "The crystal's relaxation moved far from the starting structure.", "Another structure of this formula, one from the Materials Project in space group Pnma, lies 32 meV per atom below the crystal.", "Without a U, the gap in r²SCAN of a compound with moments on an open d shell can be several times too narrow."]}}